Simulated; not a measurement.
{"formula": "Ag3PdBr7", "space_group": "Cm", "property": "effective masses", "method": {"name": "r²SCAN+rVV10 without spin–orbit coupling or phonons, as the bare bands' conductivity masses, averaged over each edge's carriers at 300 K", "program": "The DFT code and BoltzTraP2 26.3.1"}, "notes": ["A carrier's mass is the harmonic mean over directions.", "The distance to the next band is the least at one k-point, among the states within 0.1 eV of the edge.", "Coordinates of k are in the reciprocal axes of the conventional cell.", "The remaining notes are on the crystal's structure and ground state.", "r²SCAN+rVV10 puts Cu's and Ag's filled d levels too high, so such a compound's gap is typically 1 to 2 eV too narrow, and can close."], "caution": "Some of these results are doubtful; see the notes after them.", "structure": {"cell": {"a": 12.425, "b": 7.572, "c": 7.539, "beta": 120.8}, "sites": [["Ag", "2a", 0, 0, 0], ["Ag", "4b", 0.1787, 0.2634, 0.5037], ["Pd", "2a", 0.5817, 0, -0.0452], ["Br", "2a", 0.468, 0, 0.1442], ["Br", "2a", 0.7148, 0, 0.7873], ["Br", "2a", 1.0202, 0, 0.3706], ["Br", "4b", 0.2219, 0.2604, 0.1825], ["Br", "4b", 0.4407, 0.2324, 0.7122]], "relaxed_in": "r²SCAN+rVV10", "starting_structure": "a calculated one from the Alexandria database"}, "values": {"electron_mass_mₑ": 0.73, "electron_masses_by_direction_mₑ": {"at 18° from the normal to the bc plane": 0.54, "at 18° from c": 0.88, "along b": 0.92}, "electron_density_of_states_mass_mₑ": 0.69, "effective_density_of_conduction_states_at_300_K_per_cm3": 1.4e+19, "conduction_bottom_at": "zone-boundary point k = (1, 0, −0.5)", "distance_to_the_next_conduction_band_eV": 0.38, "hole_mass_mₑ": 2.4, "hole_masses_by_direction_mₑ": {"at 17° from c": 1.9, "at 17° from the normal to the bc plane": 2.1, "along b": 4.5}, "hole_density_of_states_mass_mₑ": 2.5, "effective_density_of_valence_states_at_300_K_per_cm3": 1e+20, "valence_top_at": "Γ", "distance_to_the_next_valence_band_eV": 0.03}, "ground_state": {"method": "r²SCAN+rVV10", "program": "dft", "energy_above_hull_meV_per_atom": 56, "magnetic_order": "none"}, "notes_on_the_results": {"notes": ["The gap of these bands, 0.23 eV, is well under HSE06's with spin–orbit coupling, 0.80, so their edges may be other states than the real ones, or have other shapes.", "The remaining notes are on the crystal's structure and ground state.", "The crystal's relaxation moved far from the starting structure.", "The crystal's strongest bonds, judged by their lengths, formed layers before its relaxation, and now form a three-dimensional network."], "on_the_method": {"known_error": "These bands' gap is far from HSE06's, which our tests don't cover, and a light band's mass can then be off by a factor of two or more."}}, "run_times": {"this_property": ["r²SCAN+rVV10 single point with band energies, 5 runs (11 atoms, 75 k-points): from 15 s (bands at 56 k-points) to 51 s (bands at 320 k-points) on 16 vCPUs (Intel Xeon), summing to 3.0 min.", "r²SCAN+rVV10 single point with band energies (11 atoms, 75 k-points, bands at 5 k-points): 23 s on 4 vCPUs (Intel Xeon).", "BoltzTraP2, band interpolation and Boltzmann transport (11 atoms, 7 bands, 571 irreducible k-points): 25 s on 4 vCPUs (AMD EPYC).", "Together these used 50 vCPU-minutes."]}}